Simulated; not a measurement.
{"material": "A free film of polar orthorhombic (Pca2₁) Hf0.5Zr0.5O2 with (100) faces, 2 layers of cations thick, at its crystal's own lattice, with 2 × (H2O taken up) on each face of the cell", "series": ["A free film of polar orthorhombic (Pca2₁) Hf0.5Zr0.5O2 with (100) faces, 2 layers of cations thick, at its crystal's own lattice, with both faces ended alike. What changes is the ending.", "A free film of polar orthorhombic (Pca2₁) Hf0.5Zr0.5O2 with (100) faces, at its crystal's own lattice, with 2 × (H2O taken up) on each face of the cell. What changes is the thickness.", "A free film of a compound in the phase polar orthorhombic (Pca2₁) with (100) faces, 2 layers of cations thick, at its crystal's own lattice, with 2 × (H2O taken up) on each face of the cell. What changes is the compound.", "A free film of Hf0.5Zr0.5O2 with faces that come from the fluorite cube's {100}, 2 layers of cations thick, at its crystal's own lattice, with 2 × (H2O taken up) on each face of the cell. What changes is the phase and its face."], "method": "Plane-wave PAW DFT in VASP 6.6.1, with static nuclei and a 600 eV cutoff, on a neutral periodic film of Zr2Hf2O12H8 with 14 Å of vacuum and a dipole correction. It was cut from the crystal's r²SCAN+rVV10 structure (indexed on a cell of 5.248, 5.039 and 5.061 Å at 90.0°, 90.2° and 90.0°), with a face of 5.039 × 5.061 Å at 90.0°. Hf and Zr fill alternate planes, which cross the film. Energies are on a 2×2 k-mesh that is shifted off Γ. Levels are on a 2×2 one with Γ, which can miss a band's edge, and so are HSE06's energies, as differences from r²SCAN+rVV10's. One-shot HSE06 is HSE06's energy and levels on r²SCAN+rVV10's orbitals, without self-consistency. There is no vibrational energy, substrate or electrode. The learned potential PET-MAD, with an electrostatic term of ours, relaxed 1149 arrangements of a face on 1 cut of the crystal, with the inside held, and then 48 whole films. It also relaxed 4 starts made from the forms that like films take at another thickness or strain, in a smaller cell or in a like compound, or from its own with Hf and Zr exchanged. With steps from PET-MAD, r²SCAN+rVV10 relaxed 3 structures, and this is the lowest that keeps the phase. The others ended +0.11 and +0.13 eV from it. No larger cell was searched, and no other phase unless this film or a like one fell into it. Every atom was free, with no symmetry. The other functionals' values are single points on that structure and on its crystal's. By our own marks, a film keeps its phase if at most a twentieth of its middle layers' bonds break, as few are new, and as vectors they lie within 0.35 Å of the crystal's on average. A bond that moves by over 1.2 Å counts as broken.", "known_errors": ["r²SCAN+rVV10's adsorption energies of water, with no vibrations, against 10 heats measured on oxides' powders: 39% off on average (our mark is 25%), and 10 are too large in size; the changes between them are 59% off (mark 50%), and 26 of 33 go the right way. This missed our marks.", "r²SCAN+rVV10's adsorption energies of water and ammonia, with no vibrations, against 6 from thermal desorption off single faces of TiO2 and MgO: 24% off on average (our mark is 25%), and 5 are too large in size; the changes between them are 40% off (mark 50%), and 6 of 6 go the right way. This met our marks.", "r²SCAN+rVV10's surface energies with water, against 7 measured on powders: 62% off on average (our mark is 25%), and 0 are too large in size; the changes between them are 92% off (mark 50%), and 13 of 17 go the right way. This missed our marks.", "The crystals' ionisation energies in HSE06, one-shot or self-consistent, against 9 from photoemission on oxides and GaN: 7% off on average (our mark is 10%), and 3 are too large in size; the changes between them are 71% off (mark 50%), and 24 of 27 go the right way. This missed our marks.", "A search with twice the effort, from another seed, found a lower form, by over 0.02 J/m², in 3 of 34 films with an ending or moved ions that keep their phase. The largest gain was 0.09 J/m², or 8% of their mean surface energy.", "The records give the forms so found, but a film with no such start may have missed as much.", "With hydrogen on the faces, the levels depend on which of several nearly tied arrangements is lowest. In 33 of our first 94 watered films with several forms, those within 0.1 eV of each other differed by over 0.5 eV in the vacuum's step, and by up to 1.9 eV, or 30% of an ionisation energy.", "In PBEsol, Quantum ESPRESSO's energies for each area differ from VASP's by 1.1% on average, in 82 of our bare films.", "On average over the 306 of our bare Hf0.5Zr0.5O2 films that had both, one-shot HSE06 differs from self-consistent HSE06 by 0.2% in the energy for each area, +0.05 eV (+0.6%) in the ionisation energy and +0.13 eV (+2.4%) in the gap."], "doubts": ["Some of these results are doubtful; see the notes after them."], "thickness_at_the_crystal's_density_nm": 0.52, "r²SCAN+rVV10_phase": "Of the 14 bonds that its middle has as cut, it has broken 0, and it has made 0 new. As vectors they lie 0.10 Å from the crystal's. The coordination there is 6.4. So it keeps its phase.", "energies": {"about": "The film's energy over that of its crystal and the gases, for the area of its two faces, so it's their mean. The cell takes up 4 H2O, as free molecules at 0 K.", "surface_energy_J_per_m2": {"r²SCAN+rVV10": -0.082, "r²SCAN": -0.117, "PBEsol": -0.188, "LDA": -0.484, "one-shot HSE06": 0.01, "HSE06": 0.005}, "the_compound's_usual_phase": "monoclinic (P2₁/c)", "the_film's_energy_over_that_phase's_crystal_and_the_gases_meV_per_cation": {"r²SCAN+rVV10": -26.3, "r²SCAN": -38.2, "PBEsol": -94.3, "LDA": -341.6, "one-shot HSE06": 74.2, "HSE06": 70.3}, "its_own_crystal's_part_of_that_meV_per_cation": {"r²SCAN+rVV10": 38.7, "r²SCAN": 54.6, "PBEsol": 55.2, "LDA": 43.3, "one-shot HSE06": 66.1, "HSE06": 66.5}, "coverage": "7.84 × (H2O taken up) per nm²", "energy_of_the_change_from_the_bare_film_eV": {"for": "each (H2O taken up)", "r²SCAN+rVV10": -1.367, "r²SCAN": -1.201, "PBEsol": -1.218, "LDA": -1.671, "one-shot HSE06": -0.988, "HSE06": -0.992, "methods_agree_on_the_sign": "yes"}}, "r²SCAN+rVV10_stress": {"about": "The film's stress beyond its crystal's, as the mean of its two faces. It's positive where a face would shrink, and x is along the cell's first axis.", "surface_stress_N_per_m": {"xx": 0.74, "yy": -1.09, "xy": -1.2}}, "r²SCAN+rVV10_polarisation": {"the_crystal's_bound_charge_by_formal_charges": "0.04 e on each face of the cell (3 μC/cm²), positive on the top", "cations'_mean_shift_against_the_anions_along_x_y_and_the_normal_A": {"in_the_crystal": [0.0, -0.288, 0.015], "in_the_film's_middle": [-0.006, -0.286, 0.005]}, "about_that_shift": "The film's is only rough, and can be about 0.1 Å off. It's taken from the anions that are bonded to its middle cations, so it weighs them unevenly and takes in the next layers too."}, "levels_eV": {"the_top's_vacuum_over_the_bottom's": {"r²SCAN+rVV10": -0.17, "r²SCAN": -0.17, "PBEsol": -0.16, "LDA": -0.15, "HSE06": -0.16}, "about_the_edges": "Against the vacuum beside each face. The film's own edges are its last filled and first empty levels, wherever in the film they lie. The crystal's edges are those of the bulk, placed by the mean potential at the middle layers' cations, so they leave out surface states and confinement.", "the_film's_own_edges": {"r²SCAN+rVV10": {"top": {"ionisation_energy": 6.27, "electron_affinity": 1.42}, "bottom": {"ionisation_energy": 6.44, "electron_affinity": 1.59}, "gap": 4.85}, "one-shot HSE06": {"top": {"ionisation_energy": 7.05, "electron_affinity": 0.95}, "bottom": {"ionisation_energy": 7.22, "electron_affinity": 1.12}, "gap": 6.1}, "HSE06": {"top": {"ionisation_energy": 7.02, "electron_affinity": 1.01}, "bottom": {"ionisation_energy": 7.18, "electron_affinity": 1.17}, "gap": 6.01}}, "the_crystal's_edges": {"r²SCAN+rVV10": {"top": {"ionisation_energy": 6.02, "electron_affinity": 1.54}, "bottom": {"ionisation_energy": 6.19, "electron_affinity": 1.7}, "gap": 4.49}, "one-shot HSE06": {"top": {"ionisation_energy": 6.77, "electron_affinity": 1.07}, "bottom": {"ionisation_energy": 6.94, "electron_affinity": 1.23}, "gap": 5.71}, "HSE06": {"top": {"ionisation_energy": 6.75, "electron_affinity": 1.14}, "bottom": {"ionisation_energy": 6.92, "electron_affinity": 1.3}, "gap": 5.62}}}, "r²SCAN+rVV10_structure": {"about": "Coordinations are Hoppe's effective ones, with their weighted bond lengths. An anion's charge is Bader's, with its hydrogens'. A face's anions are those down to 1.2 Å under its outer layer of cations.", "space_group_within_0.05_A": "P1", "its_cut_leaves_two_like_faces": true, "the_crystal": {"coordination": 6.8, "bond_A": 2.139, "bader_charge_e": 2.67, "anions": ["4 O on 3 cations at 2.11 Å, -1.33 e", "4 O on 4 cations at 2.18 Å, -1.34 e"]}, "layers_of_cations_from_the_top": {"coordination": [6.5, 6.4], "bond_A": [2.133, 2.131], "bader_charge_e": [2.66, 2.66]}, "spacings_between_them_A": [2.674], "their_changes_from_the_crystal's_percent": [1.9], "each_face's_anions_and_any_foreign_ones_inside": {"top": ["1 O on 2 cations at 2.01 Å, -1.26 e", "1 O on 3 cations at 2.14 Å, -1.35 e", "1 O on 4 cations at 2.18 Å, -1.33 e", "2 OH on 2 cations at 2.21 Å, -0.70 e", "1 OH2 on 1 cation at 2.30 Å, +0.02 e"], "bottom": ["1 O on 2 cations at 2.01 Å, -1.26 e", "1 O on 3 cations at 2.14 Å, -1.34 e", "1 O on 4 cations at 2.18 Å, -1.33 e", "2 OH on 2 cations at 2.21 Å, -0.70 e", "1 OH2 on 1 cation at 2.34 Å, +0.01 e"]}, "cell_A": [[5.039, 0.0, 0.0], [0.0, 5.061, 0.0], [0.0, 0.0, 21.5]], "fractional_positions": {"H": "0.9947 0.9941 0.6743; 0.5243 0.5365 0.6595; 0.8462 0.2547 0.6510; 0.2249 0.7241 0.6041; 0.2208 0.2309 0.3965; 0.8449 0.7631 0.3489; 0.5283 0.0499 0.3422; 0.9840 0.4994 0.3257", "O": "0.0240 0.1713 0.6595; 0.5882 0.4291 0.6257; 0.4673 0.9244 0.6113; 0.0757 0.5982 0.5962; 0.9280 0.0963 0.5330; 0.4606 0.4786 0.5088; 0.4588 0.9828 0.4928; 0.9246 0.5946 0.4667; 0.0704 0.1075 0.4041; 0.4701 0.4315 0.3897; 0.5905 0.9412 0.3760; 0.0199 0.6773 0.3392", "Hf": "0.2754 0.2246 0.5710; 0.7226 0.2366 0.4471", "Zr": "0.7239 0.7350 0.5544; 0.2731 0.7268 0.4295"}}, "notes_on_the_results": {"doubts": ["Its polar shift is only rough, and can be off by up to 40% of the crystal's. It's taken from its middle cations' bonded anions alone, as the film is too thin or too rearranged for their whole cages.", "The bare film leaves this phase, so the energy of the change from it includes that, and is only rough. "]}, "run_times": ["a crystal's r²SCAN+rVV10 relaxation in VASP, with steps from PET-MAD, 2 runs (12 atoms): 255 to 281 s each on 16 vCPUs (AMD EPYC, Intel Xeon).", "a search of the faces with the learned potential PET-MAD, 5 runs (12 to 24 atoms): 78 to 548 s each on 16 vCPUs (AMD EPYC, Intel Xeon).", "a film's r²SCAN+rVV10 relaxation in VASP, with steps from PET-MAD, 4 runs (12 atoms): 193 to 730 s each on 8 vCPUs (AMD EPYC, Intel Xeon).", "a film's r²SCAN+rVV10 relaxation in VASP, with steps from PET-MAD, 3 runs (24 atoms): 176 to 1,662 s each on 16 vCPUs (AMD EPYC).", "relaxations with the learned potential PET-MAD, 4 runs (12 to 24 atoms): 23 to 41 s each on 8 vCPUs (AMD EPYC, Intel Xeon).", "a film's single points in VASP, in r²SCAN+rVV10, r²SCAN, PBEsol and the LDA, with Bader's charges by critic2 (24 atoms): 250 s on 16 vCPUs (AMD EPYC).", "a film's one-shot HSE06 single point in VASP, after one in r²SCAN+rVV10, 2 runs (12 to 24 atoms): 111 to 114 s each on 16 vCPUs (AMD EPYC).", "a film's HSE06 single point in VASP, after one in r²SCAN+rVV10, 2 runs (12 to 24 atoms): 376 to 667 s each on 16 vCPUs (Intel Xeon).", "a crystal's single points in VASP, in r²SCAN+rVV10, r²SCAN, PBEsol and the LDA, with Bader's charges by critic2 (12 atoms): 170 s on 8 vCPUs (AMD EPYC).", "a crystal's one-shot HSE06 single point in VASP, after one in r²SCAN+rVV10, 3 runs (12 atoms): 130 to 210 s each on 8 vCPUs (AMD EPYC).", "a crystal's HSE06 single point in VASP, after one in r²SCAN+rVV10 (12 atoms): 836 s on 16 vCPUs (AMD EPYC).", "a crystal's single points in VASP, in r²SCAN+rVV10, r²SCAN, PBEsol and the LDA, with Bader's charges by critic2, 2 runs (12 atoms): 169 to 322 s each on 16 vCPUs (AMD EPYC).", "a crystal's HSE06 single point in VASP, after one in r²SCAN+rVV10, 2 runs (12 atoms): 929 to 1,161 s each on 32 vCPUs (AMD EPYC).", "a film's single points in VASP, in r²SCAN+rVV10, r²SCAN, PBEsol and the LDA, with Bader's charges by critic2 (12 atoms): 181 s on 8 vCPUs (AMD EPYC).", "a molecule's r²SCAN+rVV10 relaxation in VASP, and its single points in the other functionals (3 atoms): 457 s on 16 vCPUs (AMD EPYC)."]}